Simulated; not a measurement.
{"formula": "TmPdAs", "space_group": "Pnma", "property": "Seebeck coefficient against doping and temperature", "of": {"carriers": "holes"}, "method": {"name": "Boltzmann equation at a constant relaxation time, on HSE06's bands without spin–orbit coupling, as our own script fitted them to its levels and r²SCAN's", "program": "Our DFT code and BoltzTraP2 26.3.1", "known_error": "In our tests on five undoped semimetals at 300 K, it had the wrong sign in two, and missed the measured coefficients by 8 to 79 μV/K, while it gave another, Fe₂VAl, a false gap of about 1 eV. In later tests with our DFT code on ScAs and WSi₂, whose bands overlap by over 1 eV, it had the right signs, and missed their small coefficients by up to 7 μV/K. In our tests on 16 doped crystals with gaps under 1 eV in r²SCAN, it missed 66 measured coefficients by 20 μV/K in the median, and nine in ten by under 70. Those tests were with spin–orbit coupling."}, "notes": ["BoltzTraP2 interpolated the bands from 487 k-points that symmetry leaves distinct, and misses further points near the edges by about 5 meV.", "Each mass is that of one parabolic band with as many holes and the same conductivity or Seebeck coefficient. Those are of the holes alone, and count the undoped crystal's own among them.", "The values without an axis are for grains of all orientations side by side.", "While one sign of carrier conducts, the coefficient depends on how the relaxation time changes with energy, and not on its length. The second set of values has scattering in proportion to the density of states, which in doped crystals missed measurements by more, nearly always falling short, and sometimes had the wrong sign. Among undoped semimetals it had the measured sign in CoSi, NbP, NbAs, TaAs and ScAs, but on r²SCAN's bands not in Fe₂VAl.", "Doping only moves the Fermi level in the static crystal's bands, which is crude at 10²¹ per cm³. Phonon drag and polarons are left out, and whether the crystal can be so doped or so heated isn't calculated.", "The remaining notes are on the crystal's structure and ground state.", "Tm is calculated as trivalent, with its 4f electrons held in the core, so their moment and levels are left out. Its PAW file is pslibrary's, regenerated with an added f projector that was set by agreement with VASP."], "caution": "Some of these results are doubtful; see the notes after them.", "structure": {"cell": {"a": 6.972, "b": 4.054, "c": 7.869}, "sites": [["Tm", "4c", 0.035, 0.25, 0.1924], ["Pd", "4c", 0.1399, 0.25, 0.5634], ["As", "4c", 0.2426, 0.25, 0.8791]], "relaxed_in": "r²SCAN", "starting_structure": "a calculated one from the Materials Project"}, "values": {"net_doping_per_cm3": [1e+18, 1e+19, 1e+20, 1e+21], "seebeck_coefficient_microvolt_per_K": {"300 K": [9, 76, 34, null], "600 K": [-7, 15, 61, null], "900 K": [-14, -3, 58, null]}, "seebeck_coefficient_with_scattering_by_density_of_states_microvolt_per_K": {"300 K": [24, 50, 32, null], "600 K": [53, 59, 49, null], "900 K": [66, 67, 54, null]}, "seebeck_coefficient_by_axis_microvolt_per_K": {"a": {"300 K": [-39, 61, 48, null], "600 K": [-61, -30, 77, null], "900 K": [-64, -49, 60, null]}, "b": {"300 K": [20, 82, 30, null], "600 K": [7, 27, 56, null], "900 K": [1, 10, 55, null]}, "c": {"300 K": [-14, 56, 45, null], "600 K": [-34, -7, 74, null], "900 K": [-41, -27, 65, null]}}, "conductivity_over_relaxation_time_1e18_per_ohm_m_s": {"300 K": [3.4, 4.2, 15, null], "600 K": [7.6, 7.8, 15, null], "900 K": [12, 12, 16, null]}, "conductivity_over_relaxation_time_by_axis_1e18_per_ohm_m_s": {"a": {"300 K": [0.75, 0.83, 3.7, null], "600 K": [2.0, 2.0, 3.8, null], "900 K": [3.6, 3.5, 4.3, null]}, "b": {"300 K": [7.5, 9.5, 33, null], "600 K": [16, 17, 32, null], "900 K": [25, 25, 33, null]}, "c": {"300 K": [2.0, 2.3, 8.2, null], "600 K": [4.4, 4.4, 8.4, null], "900 K": [7.4, 7.3, 9.4, null]}}, "undoped_seebeck_coefficient_microvolt_per_K": {"300 K": -2, "600 K": -10, "900 K": -15}, "undoped_seebeck_coefficient_with_scattering_by_density_of_states_microvolt_per_K": {"300 K": 19, "600 K": 52, "900 K": 66}, "undoped_seebeck_coefficient_by_axis_microvolt_per_K": {"a": {"300 K": -52, "600 K": -65, "900 K": -66}, "b": {"300 K": 9, "600 K": 4, "900 K": 0}, "c": {"300 K": -24, "600 K": -36, "900 K": -42}}, "undoped_conductivity_over_relaxation_time_1e18_per_ohm_m_s": {"300 K": 3.4, "600 K": 7.6, "900 K": 12}, "undoped_conductivity_over_relaxation_time_by_axis_1e18_per_ohm_m_s": {"a": {"300 K": 0.76, "600 K": 2.0, "900 K": 3.6}, "b": {"300 K": 7.5, "600 K": 16, "900 K": 25}, "c": {"300 K": 2.0, "600 K": 4.4, "900 K": 7.4}}, "undoped_carriers_of_each_sign_per_cm3": {"300 K": 5.7e+18, "600 K": 2.2e+19, "900 K": 4.7e+19}, "fermi_level_below_the_valence_band_top_eV": {"300 K": [0.01, 0.03, 0.17, null], "600 K": [0.02, 0.03, 0.16, null], "900 K": [0.05, 0.06, 0.16, null]}, "conductivity_mass_in_electron_masses": {"300 K": [0.091, 0.099, 0.19, null], "600 K": [0.14, 0.15, 0.2, null], "900 K": [0.18, 0.19, 0.22, null]}, "seebeck_mass_in_electron_masses": {"300 K": [0.34, 0.33, 0.25, null], "600 K": [0.31, 0.3, 0.26, null], "900 K": [0.28, 0.28, 0.26, null]}, "highest_power_factor_over_relaxation_time_1e10_W_per_m_K2_s": {"300 K": 4.6, "600 K": 5.6, "900 K": 6.8}, "doping_at_that_power_factor_per_cm3": {"300 K": 3e+19, "600 K": 9e+19, "900 K": 2e+20}, "seebeck_coefficient_at_that_power_factor_microvolt_per_K": {"300 K": 82, "600 K": 65, "900 K": 58}, "overlap_of_these_bands_eV": 0.01}, "ground_state": {"method": "r²SCAN", "program": "our DFT code", "energy_above_hull_meV_per_atom": 8, "magnetic_order_without_4f_moments": "none"}, "notes_on_the_results": {"notes": ["The bands are r²SCAN's, corrected by a fit to HSE06's own levels at 97 k-points. Near the edges the fit misses a point that is left out of it by about 15 meV, on average.", "The bands have next to no gap or overlap, against an overlap of 0.01 eV in r²SCAN. A narrow gap or an overlap can change much with the method, and these results with it. HSE06 was made self-consistent on a thin k-mesh, which can widen a narrow gap by about 0.05 eV. The 4f electrons of Tm are held in the core. That leaves out their moments, which would scatter the carriers, and their levels, which may lie in the gap and trap them.", "Within 0.3 eV of their top, the valence bands have maxima at a point near k = (0.02, 0, 0.17) (2 valleys) and at a point near k = (0.23, 0, 0) (2 valleys, 0.01 eV lower). Here k is in the reciprocal axes of the conventional cell. Near the conduction band's bottom the fit misses one of HSE06's own levels by 57 meV. Valleys with a barrier of under 15 meV between them count as one.", "These bands leave out spin–orbit coupling, which our DFT code can't give with the PAW files that we made to hold 4f in the core. It would change the coefficient wherever it splits or moves a band's edge. In VASP's r²SCAN, the bands have a gap of 0.03 eV with it, and a gap or overlap of under 0.05 eV without.", "If the real crystal has a gap, even HSE06 may leave it too narrow or closed, since the structure was relaxed without one, which can move the bonds that set it.", "The undoped crystal's own electrons and holes change the coefficient by 10 μV/K or more up to 10¹⁹ per cm³ at 300 K, up to 10¹⁹ at 600 K and up to 10²⁰ at 900 K, and the second set's often at heavier doping and lower temperature too. Those values, of which some even have their sign reversed, hang on the overlap, and on giving electrons and holes the same relaxation time.", "The undoped values hang on the overlap, and the coefficient above all on the assumption that electrons and holes have the same relaxation time. At 300, 600 and 900 K the two sets disagree even in its sign, so the bands alone don't settle it.", "A null Seebeck coefficient at one doping is where the Fermi level would lie over 0.5 eV beyond the overlap, which wasn't calculated.", "The highest power factor is sought among the dopings of 10¹⁷ to 10²¹ per cm³ that give the coefficient the carriers' own sign, and leave the Fermi level within 0.5 eV of the overlap. At 300, 600 and 900 K its coefficient is under 100 μV/K in size, so the carriers' own conduction of heat would leave a poor thermoelectric.", "The remaining notes are on the crystal's structure and ground state.", "Learned potentials relaxed some other structures of this formula and put them higher, and DFT didn't calculate them, so one may still be lower.", "The ground state's bands, in r²SCAN, touch or overlap only slightly, and that functional can close a real gap."]}, "run_times": {"this_property": ["Our DFT code, r²SCAN single point with band energies, 6 runs (12 atoms, 240 k-points): from 6 s (bands at 40 k-points) to 18 s (bands at 105 k-points) on 16 vCPUs, summing to 69 s.", "Our DFT code, r²SCAN single point with band energies, 3 runs (12 atoms, 240 k-points): from 12 s (bands at 9 k-points) to 16 s (bands at 30 k-points) on 4 vCPUs (AMD EPYC), summing to 41 s.", "Gaussian-process model of a hybrid's correction to the bands, 5 runs: 2 s each on 4 vCPUs (AMD EPYC), summing to 10 s.", "Our DFT code, HSE06 single point with band energies, 4 runs (12 atoms, 16 k-points, light settings): from 95 s (bands at 20 k-points) to 4.9 min (bands at 28 k-points) on 16 vCPUs (Intel Xeon), summing to 11 min.", "BoltzTraP2, band interpolation and Boltzmann transport (12 atoms, 8 bands, 487 irreducible k-points): 16 s on 4 vCPUs (AMD EPYC).", "BoltzTraP2, band interpolation and search for valleys (12 atoms, 8 bands, 487 irreducible k-points): 13 s on 4 vCPUs (AMD EPYC).", "Together these used 3.4 vCPU-hours."]}}